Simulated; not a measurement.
{"formula": "Na2Nb4O11", "space_group": "R-3c", "property": "electric field gradients and quadrupole couplings", "method": {"name": "r²SCAN", "program": "dft", "known_error": "In our tests on 74 crystals, 83 quadrupole couplings of various elements lay typically 10% from the measured ones, and within 25% four times in five, though small ones can be far off."}, "notes": ["The gradients are for atoms at rest. Vzz is the tensor's principal value of largest size. A coupling is the size of eQVzz/h, for the isotope's tabulated quadrupole moment Q (Stone, IAEA, INDC(NDS)-0833, 2021). A site's number counts its element's sites in the structure's order.", "The remaining notes are on the crystal's structure and ground state.", "A measured crystal that otherwise matches it is reported with a distortion to a lower symmetry, which the calculated one lacks.", "In a wide-gap oxide of Ti, V, Nb, Ta, Mo or W, the gap in r²SCAN is typically 0 to 15% below the measured edge of absorption, by our tests."], "structure": {"cell": {"a": 6.223, "c": 36.676}, "sites": [["Na", "12c", 0, 0, 0.1652], ["Nb", "6b", 0, 0, 0], ["Nb", "18e", 0.3624, 0, 0.25], ["O", "12c", 0, 0, 0.0941], ["O", "18e", 0.7536, 0, 0.25], ["O", "36f", 0.0329, 0.2774, 0.5307]], "relaxed_in": "r²SCAN", "starting_structure": "a calculated one from the Materials Project"}, "values": {"sites": {"Na": {"Vzz_1e21_V_per_m2": 0.36, "asymmetry": 0.0, "Vzz_axis": "along c (towards a neighbouring O)", "isotope": "23Na", "quadrupole_coupling_size_MHz": 0.896, "highest_NQR_line_MHz": 0.448}, "Nb1": {"Vzz_1e21_V_per_m2": 1.15, "asymmetry": 0.0, "isotope": "93Nb", "quadrupole_coupling_size_MHz": 8.93, "highest_NQR_line_MHz": 1.49}, "Nb2": {"Vzz_1e21_V_per_m2": 13.0, "asymmetry": 0.31, "isotope": "93Nb", "quadrupole_coupling_size_MHz": 101, "highest_NQR_line_MHz": 16.6}, "O1": {"Vzz_1e21_V_per_m2": -2.06, "asymmetry": 0.0, "isotope": "17O", "quadrupole_coupling_size_MHz": 1.28, "highest_NQR_line_MHz": 0.383}, "O2": {"Vzz_1e21_V_per_m2": 2.7, "asymmetry": 0.39, "isotope": "17O", "quadrupole_coupling_size_MHz": 1.67, "highest_NQR_line_MHz": 0.487}, "O3": {"Vzz_1e21_V_per_m2": -1.63, "asymmetry": 0.46, "isotope": "17O", "quadrupole_coupling_size_MHz": 1.01, "highest_NQR_line_MHz": 0.292}}}, "ground_state": {"method": "r²SCAN", "program": "dft", "energy_above_hull_meV_per_atom": 8, "magnetic_order": "none"}, "run_times": {"this_property": ["r²SCAN single point with electric field gradients (34 atoms, 100 k-points): 10 s on 16 vCPUs (AMD EPYC)."]}}